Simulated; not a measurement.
{"formula": "LaRu2RhGa4", "space_group": "R-3m", "property": "orbital make-up of the electronic states", "method": {"name": "r²SCAN, with Löwdin's projections of the states", "program": "our DFT code", "known_error": "In our tests on 61 crystals, our DFT code and VASP agreed within 0.05 eV on a centre and 1 point on a share nine times in ten, but another choice of orbitals often changes a share by 10 to 60% of itself, and typically moves a centre by 0.1 eV, or by 0.3 for an early metal's d and 0.7 for a metal's p."}, "notes": ["Our DFT code projects the states on free atoms' orbitals, made orthogonal by Löwdin's method, and our own script averages over energy, so counts and shares are approximate.", "A shell's centre is the mean energy of the middle 80% of its filled states, over all its element's atoms, and its marks are the means around their 10% and 90% points. Its count includes its share of the bonds, so a formally empty shell has one too.", "Energies are from the Fermi level, and states are counted down to −12 eV, or −17 for La 5d, Ga 4s and Ga 4p. A shell may have gaps between its marks, so its centre is a mean and needn't be a level. Weight in a distant band can pull a mark far out, and the centre too.", "Densities of states are of both spins, and are converged to about 5%, except beside narrow peaks and in dips. Those at the Fermi level are averaged over about 0.1 eV, so beside a steep edge they take in its tail.", "The rest of the states lies in shells that aren't named, such as most elements' outer s, or in no orbital, as between the atoms. Most metals' empty p shells aren't projected on, so their neighbours' counts and shares take in part of that weight.", "The d shell of La is wide enough to take in part of the neighbours' states, so its weight in the filled states and at the Fermi level can be too high.", "The f shell of La is empty in the free atom, so its count is mixed in from other states, and its weight in the filled states and at the Fermi level depends much on the projection."], "values": {"filled_shells": {"La 5d": {"electrons_per_atom": 2.1, "centre_eV": -1.94, "lower_mark_eV": -6.1, "upper_mark_eV": -0.3}, "La 4f": {"electrons_per_atom": 0.1, "centre_eV": -1.46, "lower_mark_eV": -4.3, "upper_mark_eV": -0.2}, "Ru 4d": {"electrons_per_atom": 7.5, "centre_eV": -1.92, "lower_mark_eV": -4.6, "upper_mark_eV": -0.5}, "Rh 4d": {"electrons_per_atom": 8.4, "centre_eV": -2.78, "lower_mark_eV": -5.4, "upper_mark_eV": -0.9}, "Ga 4s": {"electrons_per_atom": 1.0, "centre_eV": -6.89, "lower_mark_eV": -9.1, "upper_mark_eV": -3.1}, "Ga 4p": {"electrons_per_atom": 2.0, "centre_eV": -3.37, "lower_mark_eV": -7.6, "upper_mark_eV": -0.8}}, "states_at_the_fermi_level_per_eV_per_atom": 0.69, "mean_states_per_eV_per_atom_in_ranges_from_the_fermi_level": {"−1.5 to 0 eV": 0.96, "−0.3 to 0 eV": 0.65, "0 to 0.3 eV": 0.55, "0 to 1.5 eV": 0.44}, "shares_at_the_fermi_level_percent": {"Ru 4d": 45, "La 5d": 19, "Ga 4p": 19, "Rh 4d": 9, "Ga 4s": 2, "La 4f": 2, "the rest": 4}, "states_at_the_fermi_level_per_eV_per_atom_of_its_element": {"La 5d": 1.08, "La 4f": 0.092, "Ru 4d": 1.24, "Rh 4d": 0.5, "Ga 4s": 0.031, "Ga 4p": 0.26}}, "structure": {"cell": {"a": 4.232, "c": 26.767}, "sites": [["La", "3a", 0, 0, 0], ["Ru", "6c", 0, 0, 0.2318], ["Rh", "3b", 0, 0, 0.5], ["Ga", "6c", 0, 0, 0.1322], ["Ga", "6c", 0, 0, 0.4065]], "relaxed_in": "r²SCAN", "starting_structure": "a calculated one from the Alexandria database"}, "ground_state": {"method": "r²SCAN", "program": "our DFT code", "energy_above_hull_meV_per_atom": 88, "magnetic_order": "none"}, "notes_on_the_results": {"notes": ["Within 1.5 eV of the Fermi level the density of states, per eV and atom and averaged over about 0.1 eV, is highest (1.54) at the lower end of that range. Within 1.5 eV of the Fermi level it is lowest (0.29) at +0.65 eV."]}, "run_times": {"this_property": ["Our DFT code, r²SCAN single point with density of states (8 atoms, 10×10×10 k-mesh, 18×18×18 k-mesh for the density of states): 26 s on 16 vCPUs (AMD EPYC)."]}}